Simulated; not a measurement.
{"formula": "LiLaTiO4", "space_group": "P4/nmm", "property": "phonon spectrum", "method": {"name": "harmonic phonons by finite displacements in r²SCAN", "program": "The DFT code for the forces and phonopy 4.13 for the interpolation, with our own scripts for the force constants and sums", "known_error": "In our tests of r²SCAN on insulators without moments, the highest optical frequency at Γ, without any longitudinal shift, was typically 1.3% from the measured one (91 crystals) and the entropy at 298 K 1.2% (62), with nine in ten within about 6 and 4%, but one soft polar mode was 30% too low."}, "notes": ["The force constants are from frozen waves at 8 distinct wavevectors, on a superlattice that is at least 10 Å across.", "The LO–TO splitting is from Born charges and ε∞ found by perturbation theory with r²SCAN.", "The optical frequencies at Γ are without the shift of the longitudinal modes.", "The sums over the modes are given whether or not the crystal survives to each temperature, and leave out anharmonicity and thermal expansion.", "An instability between the calculated wavevectors could be missed, as could a weak one to a uniform strain.", "The Debye temperature is that of a Debye spectrum with the same mean frequency, and can lie far from the usual one, which rests on the sound waves.", "The dispersion's lines are in the reciprocal axes of the conventional cell, and run from Γ up to the wave that doubles the primitive cell. A point with * is interpolated, which is least sure for the lowest branches, and can make a real mode imaginary. At ζ = 0 the longitudinal modes have their shift for that direction.", "The remaining notes are on the crystal's structure and ground state.", "The gap in r²SCAN is typically 20 to 30% too narrow, by our tests."], "structure": {"origin_choice": 2, "cell": {"a": 3.746, "c": 12.233}, "sites": [["Li", "2a", 0.75, 0.25, 0], ["La", "2c", 0.25, 0.25, 0.3816], ["Ti", "2c", 0.25, 0.25, 0.7965], ["O", "2c", 0.25, 0.25, 0.5768], ["O", "2c", 0.25, 0.25, 0.9416], ["O", "4f", 0.75, 0.25, 0.2428]], "relaxed_in": "r²SCAN", "starting_structure": "a measured one from the Crystallography Open Database"}, "values": {"has_imaginary_modes": false, "highest_frequency_cm-1": 886, "optical_frequencies_at_gamma_cm-1": [76, 76, 126, 126, 140, 158, 158, 168, 175, 175, 231, 231, 231, 236, 243, 243, 290, 295, 299, 299, 302, 302, 313, 374, 374, 390, 409, 409, 468, 469, 469, 521, 549, 572, 572, 573, 573, 790, 857], "highest_longitudinal_frequency_at_gamma_cm-1": 886, "frequencies_at_zone_boundary_cm-1": {"Z": [43, 43, 52, 61, 61, 104, 124, 124, 152, 152, 195, 195, 209, 211, 211, 213, 236, 252, 252, 294, 295, 295, 304, 304, 314, 374, 374, 387, 409, 409, 413, 469, 469, 518, 544, 553, 572, 572, 572, 572, 857, 886], "M": [75, 75, 118, 118, 143, 143, 173, 173, 201, 201, 206, 206, 226, 226, 259, 259, 313, 313, 315, 315, 319, 319, 367, 367, 373, 373, 405, 405, 461, 461, 471, 471, 488, 488, 498, 498, 532, 532, 752, 752, 826, 826], "A": [95, 95, 106, 106, 143, 143, 179, 179, 190, 190, 201, 201, 227, 227, 283, 283, 293, 293, 317, 317, 319, 319, 373, 373, 373, 373, 402, 402, 462, 462, 470, 470, 488, 488, 499, 499, 532, 532, 752, 752, 826, 826], "X": [95, 95, 101, 101, 143, 143, 167, 167, 192, 192, 199, 199, 247, 247, 263, 263, 314, 314, 327, 327, 333, 333, 359, 359, 394, 394, 396, 396, 432, 432, 447, 447, 456, 456, 526, 526, 537, 537, 731, 731, 788, 788], "R": [95, 95, 117, 117, 135, 135, 159, 159, 167, 167, 233, 233, 247, 247, 276, 276, 289, 289, 314, 314, 341, 341, 362, 362, 396, 396, 414, 414, 429, 429, 432, 432, 459, 459, 526, 526, 538, 538, 731, 731, 788, 788]}, "dispersion_cm-1": {"(ζ, 0, 0)": {"ζ = 0": [0, 0, 0, 76, 76, 126, 127, 140, 158, 158, 168, 175, 212, 231, 231, 233, 236, 243, 243, 290, 295, 299, 302, 302, 313, 374, 374, 380, 390, 409, 468, 469, 469, 496, 521, 549, 572, 573, 573, 753, 790, 857], "ζ = 1/4*": [74, 80, 87, 94, 104, 144, 144, 162, 173, 175, 199, 207, 224, 227, 257, 261, 269, 269, 286, 309, 321, 330, 339, 341, 341, 363, 375, 389, 413, 416, 456, 456, 477, 479, 511, 518, 558, 558, 657, 768, 797, 824], "ζ = 1/2": [95, 95, 101, 101, 143, 143, 167, 167, 192, 192, 199, 199, 247, 247, 263, 263, 314, 314, 327, 327, 333, 333, 359, 359, 394, 394, 396, 396, 432, 432, 447, 447, 456, 456, 526, 526, 537, 537, 731, 731, 788, 788]}, "(ζ, ζ, 0)": {"ζ = 0": [0, 0, 0, 76, 76, 126, 127, 140, 158, 158, 168, 175, 212, 231, 231, 233, 236, 243, 243, 290, 295, 299, 302, 302, 313, 374, 374, 380, 390, 409, 468, 469, 469, 496, 521, 549, 572, 573, 573, 753, 790, 857], "ζ = 1/4": [83, 91, 95, 104, 123, 155, 158, 161, 167, 187, 216, 228, 250, 253, 261, 270, 274, 277, 300, 308, 328, 346, 355, 358, 362, 378, 384, 401, 402, 418, 427, 467, 468, 489, 511, 527, 531, 531, 702, 792, 812, 813], "ζ = 1/2": [75, 75, 118, 118, 143, 143, 173, 173, 201, 201, 206, 206, 226, 226, 259, 259, 313, 313, 315, 315, 319, 319, 367, 367, 373, 373, 405, 405, 461, 461, 471, 471, 488, 488, 498, 498, 532, 532, 752, 752, 826, 826]}, "(0, 0, ζ)": {"ζ = 0": [0, 0, 0, 76, 76, 126, 126, 140, 158, 158, 171, 175, 175, 231, 231, 231, 236, 243, 243, 295, 299, 299, 302, 302, 313, 374, 374, 390, 409, 409, 409, 469, 469, 521, 542, 553, 572, 572, 573, 573, 857, 886], "ζ = 1/4*": [26, 26, 33, 71, 71, 121, 125, 125, 154, 154, 184, 184, 189, 222, 222, 226, 236, 249, 249, 294, 297, 297, 303, 303, 314, 374, 374, 388, 409, 409, 411, 469, 469, 520, 543, 553, 572, 572, 573, 573, 857, 886], "ζ = 1/2": [43, 43, 52, 61, 61, 104, 124, 124, 152, 152, 195, 195, 209, 211, 211, 213, 236, 252, 252, 294, 295, 295, 304, 304, 314, 374, 374, 387, 409, 409, 413, 469, 469, 518, 544, 553, 572, 572, 572, 572, 857, 886]}}, "density_of_states": {"bin_width_cm-1": 50, "percent_of_modes": [0, 6, 8, 10, 8, 11, 11, 10, 9, 8, 8, 1, 0, 1, 2, 3, 4, 0]}, "mean_frequency_cm-1": 350, "mean_frequency_by_element_cm-1": {"Li": 377, "La": 140, "Ti": 347, "O": 397}, "debye_temperature_of_the_mean_frequency_K": 672, "widest_gap_cm-1": 0, "zero_point_energy_meV_per_atom": 65.2, "vibrational_free_energy_meV_per_atom": {"50 K": 65, "100 K": 64, "200 K": 55, "298 K": 39, "600 K": -46, "1000 K": -216}, "vibrational_entropy_J_per_K_mol_atoms": {"50 K": 1.0, "100 K": 4.3, "200 K": 12.2, "298 K": 19.2, "600 K": 34.3, "1000 K": 46.4}, "isochoric_heat_capacity_J_per_K_mol_atoms": {"50 K": 2.5, "100 K": 7.5, "200 K": 15.4, "298 K": 19.3, "600 K": 23.2, "1000 K": 24.3}, "isochoric_specific_heat_at_298_K_J_per_g_K": 0.525, "mean_on_site_force_constant_N_per_m": {"Li": 63, "La": 204, "Ti": 442, "O": 182}, "rms_displacement_along_one_axis_at_298_K_Å": {"Li": 0.117, "La": 0.07, "Ti": 0.065, "O": 0.089}, "rms_displacement_along_one_axis_at_0_K_Å": {"Li": 0.086, "La": 0.032, "Ti": 0.038, "O": 0.059}, "rms_displacement_by_axis_at_298_K_Å": {"Li": {"c": 0.141, "perpendicular to c": 0.102}, "La": {"c": 0.07, "perpendicular to c": 0.07}, "Ti": {"c": 0.075, "perpendicular to c": 0.059}, "O": {"c": 0.094, "perpendicular to c": 0.086}}}, "ground_state": {"method": "r²SCAN", "program": "dft", "energy_above_hull_meV_per_atom": 23, "magnetic_order": "none"}, "notes_on_the_results": {"notes": ["The zone's boundary is listed only where a wave doubles the cell. The softest mode there has 70% of its kinetic energy on La, 18% on O and 12% on Ti, and moves the atoms mostly perpendicular to c. La moves furthest.", "The spectrum has no gap wider than 6 cm⁻¹."]}, "run_times": {"this_property": ["r²SCAN single point, 13 runs (14 atoms, 128 k-points): 9 to 46 s each on 4 vCPUs, summing to 7.3 min.", "r²SCAN single point, 43 runs: from 12 s (28 atoms, 64 k-points) to 37 s (56 atoms, 32 k-points) on 16 vCPUs, summing to 16 min.", "r²SCAN DFPT permittivity and Born charges with their ground state (14 atoms, 100 k-points, further k-points of its own for the field's response): 11 s on 16 vCPUs (AMD EPYC).", "phonopy, phonon spectrum and thermal properties from given force constants (14 atoms): 3 s on 4 vCPUs (Intel Xeon).", "phonopy, phonon density of states from given force constants (14 atoms): 2 s on 4 vCPUs (Intel Xeon).", "phonopy, phonon dispersion from given force constants (14 atoms): 1 s on 4 vCPUs (Intel Xeon).", "Together these used 4.7 vCPU-hours."]}}